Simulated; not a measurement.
{"formula": "Ag3Zn3Al2", "space_group": "C2/m", "property": "orbital make-up of the electronic states", "method": {"name": "r²SCAN, with Löwdin's projections of the states", "program": "our DFT code", "known_error": "In our tests on 61 crystals, our DFT code and VASP agreed within 0.05 eV on a centre and 1 point on a share nine times in ten, but another choice of orbitals often changes a share by 10 to 60% of itself, and typically moves a centre by 0.1 eV, or by 0.3 for an early metal's d and 0.7 for a metal's p."}, "notes": ["Our DFT code projects the states on free atoms' orbitals, made orthogonal by Löwdin's method, and our own script averages over energy, so counts and shares are approximate.", "A shell's centre is the mean energy of the middle 80% of its filled states, over all its element's atoms, and its marks are the means around their 10% and 90% points. Its count includes its share of the bonds, so a formally empty shell has one too.", "In our tests against measurement (in arXiv:1505.05245 and arXiv:2007.11150), r²SCAN put the d states of Zn and Cd 1.6 to 3.2 eV too high.", "Energies are from the Fermi level, and states are counted down to −12 eV, or −17 for Zn 3d and Al 3p. A shell may have gaps between its marks, so its centre is a mean and needn't be a level. Weight in a distant band can pull a mark far out, and the centre too.", "Densities of states are of both spins, and are converged to about 5%, except beside narrow peaks and in dips. Those at the Fermi level are averaged over about 0.1 eV, so beside a steep edge they take in its tail."], "caution": "Some of these results are doubtful; see the notes after them.", "structure": {"cell": {"a": 12.157, "b": 4.551, "c": 5.014, "beta": 113.15}, "sites": [["Ag", "2a", 0, 0, 0], ["Ag", "4i", 0.1329, 0, 0.5958], ["Zn", "2d", 0, 0.5, 0.5], ["Zn", "4i", 0.3779, 0, 0.8201], ["Al", "4i", 0.2475, 0, 0.1815]], "relaxed_in": "r²SCAN", "starting_structure": "a calculated one from the Alexandria database"}, "values": {"filled_shells": {"Ag 4d": {"electrons_per_atom": 9.8, "centre_eV": -5.73, "lower_mark_eV": -7.0, "upper_mark_eV": -4.5}, "Zn 3d": {"electrons_per_atom": 10.0, "centre_eV": -7.99, "lower_mark_eV": -8.4, "upper_mark_eV": -7.3}, "Al 3p": {"electrons_per_atom": 2.9, "centre_eV": -4.09, "lower_mark_eV": -8.2, "upper_mark_eV": -0.9}}, "states_at_the_fermi_level_per_eV_per_atom": 0.23, "mean_states_per_eV_per_atom_in_ranges_from_the_fermi_level": {"−1.5 to 0 eV": 0.25, "−0.3 to 0 eV": 0.24, "0 to 0.3 eV": 0.22, "0 to 1.5 eV": 0.27}, "shares_at_the_fermi_level_percent": {"Al 3p": 28, "Ag 4d": 7, "Zn 3d": 1, "the rest": 64}, "states_at_the_fermi_level_per_eV_per_atom_of_its_element": {"Ag 4d": 0.043, "Zn 3d": 0.006, "Al 3p": 0.25}}, "ground_state": {"method": "r²SCAN", "program": "our DFT code", "energy_above_hull_meV_per_atom": 58, "magnetic_order": "none"}, "notes_on_the_results": {"notes": ["Within 1.5 eV of the Fermi level the density of states, per eV and atom and averaged over about 0.1 eV, is highest (0.38) at +1.45 eV. Within 1.5 eV of the Fermi level it is lowest (0.20) at +0.50 eV.", "The rest of the states lies in shells that aren't named, such as most elements' outer s, or in no orbital, as between the atoms. At the Fermi level it is so large that the named shells are a poor description. Most metals' empty p shells aren't projected on, so their neighbours' counts and shares take in part of that weight."]}, "run_times": {"this_property": ["Our DFT code, r²SCAN single point with density of states (8 atoms, 648 k-points, 3,584-point k-mesh for the density of states): 20 s on 16 vCPUs (AMD EPYC)."]}}